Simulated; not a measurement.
{"formula": "YVO4", "space_group": "I4_1/amd", "property": "relaxed structure and ground state", "method": {"name": "r²SCAN", "program": "VASP 6.6.1", "in_general": "The crystal is relaxed with density functional theory in VASP, a plane-wave PAW code, using r²SCAN, a meta-GGA functional, with spin. DFT starts from a learned potential's guess (PET-MAD or PET-OMat) where that lies near the starting structure, and from the starting structure too where the guess goes far. A few collinear magnetic orders are tried wherever a moment survives, and the relaxation keeps the starting symmetry unless such an order lowers it. All this is at 0 K, for perfectly ordered crystals, without zero-point energy, spin–orbit coupling, a Hubbard U or long-range dispersion forces. VASP gives the energies, forces and stresses, and our own optimiser moves the atoms and the cell, with the stress corrected for the finite cutoff."}, "structure": {"origin_choice": 2, "cell": {"a": 7.13, "c": 6.286}, "sites": [["Y", "4a", 0, 0.75, 0.125], ["V", "4b", 0, 0.25, 0.375], ["O", "16h", 0, 0.0659, 0.2014]], "relaxed_in": "r²SCAN", "starting_structure": "a measured one from the Crystallography Open Database", "before_relaxation": {"space_group": "I4_1/amd", "origin_choice": 2, "cell": {"a": 7.118, "c": 6.289}, "sites": [["Y", "4a", 0, 0.75, 0.125], ["V", "4b", 0, 0.25, 0.375], ["O", "16h", 0, 0.0658, 0.2008]]}}, "values": {"volume_Å3_per_atom": 13.32, "density_g_per_cm3": 4.24, "formation_energy_eV_per_atom": -3.303, "cohesive_energy_eV_per_atom": 6.64, "band_gap_eV": 3.33, "least_direct_gap_eV": 3.33, "magnetic_order": "none"}, "measured": ["Measured at an unlisted temperature: a = 7.118 Å and c = 6.289 Å (Chakoumakos et al., Journal of Solid State Chemistry, 1994; COD 9009764). The relaxed volume is 0.3% larger. In the measured cell, the relaxed fractional coordinates put every atom within 0.01 Å of its measured place."], "notes_on_the_results": {"notes": ["Relaxed YVO₄: space group I4_1/amd, 12 atoms in the primitive cell, 13.32 Å³ per atom, 4.24 g/cm³", "Neighbours: Y has 8 O (4 at 2.30 and 4 at 2.44 Å) [distorted YO₈ triangular dodecahedron]. V has 4 O at 1.71 Å [VO₄ tetrahedron, angles 101 to 114°]. O has 1 V at 1.71 Å and 2 Y at 2.30 and 2.44 Å. The shortest Y–V distance is 3.14 Å, Y–Y 3.90 Å and V–V 3.90 Å.", "Formation energy: −3.303 eV per atom, from hcp Y (space group P6_3/mmc, ferromagnetic in r²SCAN, unlike the real metal; the moments lower it by about 40 meV per atom), bcc V (space group Im-3m) and O₂ molecules.", "Magnetism: no moments survive from a start with parallel spins.", "Band gap (r²SCAN): 3.33 eV, direct, at Γ."]}, "run_times": {"this_calculation": ["VASP, r²SCAN single point, 2 runs (12 atoms): 2.8 min (3×3×3 k-mesh, spin-polarised, light settings) and 2.9 min (5×5×5 k-mesh) on 4 vCPUs (AMD EPYC).", "The learned potential PET-OMat, finite-difference Hessian to precondition DFT's relaxation (12 atoms): 10 s on 4 vCPUs (Intel Xeon).", "VASP, r²SCAN relaxation (12 atoms, 3×3×3 k-mesh, 2 steps): 2.3 min on 4 vCPUs (AMD EPYC).", "VASP, r²SCAN single point with band energies (12 atoms, 4×4×4 k-mesh, bands at 79 k-points): 9.4 min on 4 vCPUs (AMD EPYC).", "Together these used 70 vCPU-minutes."]}}